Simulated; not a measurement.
{"formula": "Sb3AsTe3", "space_group": "R-3m", "property": "electric field gradients and quadrupole couplings", "method": {"name": "r²SCAN+rVV10", "program": "dft", "known_error": "In our tests on 74 crystals, 83 quadrupole couplings of various elements lay typically 10% from the measured ones, and within 25% four times in five, though small ones can be far off."}, "notes": ["The gradients are for atoms at rest. Vzz is the tensor's principal value of largest size. A coupling is the size of eQVzz/h, for the isotope's tabulated quadrupole moment Q (Stone, IAEA, INDC(NDS)-0833, 2021). A site's number counts its element's sites in the structure's order.", "Spin–orbit coupling is left out, which can move the gradients at and beside Sb and Te. In our tests it moved some heavy elements' by next to nothing, and Bi's in Bi₂Se₃ by over half."], "caution": "The crystal's structure or ground state is in some doubt; see the notes after the results.", "structure": {"cell": {"a": 4.214, "c": 83.481}, "sites": [["Sb", "6c", 0, 0, 0.0281], ["Sb", "6c", 0, 0, 0.2536], ["Sb", "6c", 0, 0, 0.4612], ["As", "6c", 0, 0, 0.3211], ["Te", "6c", 0, 0, 0.1038], ["Te", "6c", 0, 0, 0.1848], ["Te", "6c", 0, 0, 0.3923]], "relaxed_in": "r²SCAN+rVV10", "starting_structure": "a calculated one, made by putting other elements into a structure from the Materials Project or the Crystallography Open Database and relaxing it with the learned potential PET-OMat"}, "values": {"sites": {"Sb1": {"Vzz_1e21_V_per_m2": -10.0, "asymmetry": 0.0, "isotope": "121Sb", "quadrupole_coupling_size_MHz": 132, "highest_NQR_line_MHz": 39.6}, "Sb2": {"Vzz_1e21_V_per_m2": 2.91, "asymmetry": 0.0, "isotope": "121Sb", "quadrupole_coupling_size_MHz": 38.2, "highest_NQR_line_MHz": 11.5}, "Sb3": {"Vzz_1e21_V_per_m2": 1.89, "asymmetry": 0.0, "isotope": "121Sb", "quadrupole_coupling_size_MHz": 24.8, "highest_NQR_line_MHz": 7.44}, "As": {"Vzz_1e21_V_per_m2": -5.9, "asymmetry": 0.0, "Vzz_axis": "along c", "isotope": "75As", "quadrupole_coupling_size_MHz": 44.4, "highest_NQR_line_MHz": 22.2}, "Te1": {"Vzz_1e21_V_per_m2": 14.7, "asymmetry": 0.0}, "Te2": {"Vzz_1e21_V_per_m2": -0.93, "asymmetry": 0.0}, "Te3": {"Vzz_1e21_V_per_m2": 3.03, "asymmetry": 0.0}}}, "ground_state": {"method": "r²SCAN+rVV10", "program": "dft", "energy_above_hull_meV_per_atom": 22, "magnetic_order": "none"}, "notes_on_the_results": {"notes": ["By Löwdin's projections, As's p orbital along the axis of Vzz holds 1.19 electrons, and the two across it 1.07 each on average. These counts move charge from anions to cations, so they compare only between sites with like neighbours, and to about 0.03 electron. In our tests an imbalance of under 0.2 electron followed the gradient poorly.", "At Sb1, Sb2, Sb3, Te1, Te2 and Te3, a coarser mesh of k-points may change the gradient by up to a quarter, or by 0.04 × 10²¹ V/m² where it is small.", "The remaining notes are on the crystal's structure and ground state.", "The ground state's bands, in r²SCAN+rVV10, touch or overlap only slightly, and that functional can close a real gap."]}, "run_times": {"this_property": ["r²SCAN+rVV10 single point with electric field gradients, 2 runs (14 atoms): 17 s (289 k-points) and 25 s (529 k-points) on 16 vCPUs (AMD EPYC).", "r²SCAN+rVV10 single point (14 atoms, 289 k-points): 24 s on 16 vCPUs (AMD EPYC).", "Together these used 18 vCPU-minutes."]}}